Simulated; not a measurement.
{"formula": "VCr3", "space_group": "Fm-3m", "property": "relaxed structure and formation energy", "method": {"name": "r²SCAN", "program": "dft", "known_error": "On magnetic metals in our tests, it missed measured formation enthalpies by 0.08 eV per atom and volumes by 2% on average. Its competing phases and elements may have used any of our builds. Put on one zero, their energies agreed within 0.13 meV per atom in nine of ten, but about one magnetic run in fifty ended in another state."}, "notes": ["A learned potential took the relaxation's first steps, and DFT finished it. No distortion of lower symmetry was looked for, except any that an order of spins or orbitals brings, so the crystal may be unstable against one.", "The hull is built from a list of measured and predicted phases of these elements, in the same method. Most of those were relaxed by a learned potential and then loosely by DFT, which in a few left the potential's cell as it was.", "In our tests the cohesive energies of 22 transition metals missed by 0.4 eV per atom on average, and a compound carries its elements' errors in proportion.", "The states at the Fermi level are averaged over about 0.1 eV.", "A label such as Cr1 counts that element's sites, in the structure's order.", "The formation energy is relative to bcc V and antiferromagnetic bcc Cr.", "Our list of phases has no other structure of this formula, so none was compared.", "r²SCAN puts the magnetic metals Cr, Fe and Co too low in energy beside many of their compounds, so one that has been made can seem unstable, most of all where that element is among its competing phases. In our tests, the formation energies of CoSb, Co₂P, Zr₂Co, HfCo₂, FeGe, FeSi and Cr₃Si lay about 0.1 to 0.2 eV per atom above measured ones, but those of Pt's alloys with Cr or Fe (CrPt₃, FePt, FePt₃ and Fe₃Pt) lay about as far below.", "r²SCAN can give a metal moments that are too large, or that the real one lacks, and can choose the wrong order."], "structure": {"cell": {"a": 5.898}, "sites": [["V", "4a", 0, 0, 0], ["Cr", "4b", 0.5, 0.5, 0.5], ["Cr", "8c", 0.25, 0.25, 0.25]], "relaxed_in": "r²SCAN", "before_relaxation": {"source": "a calculated one from the Alexandria database", "space_group": "Fm-3m", "cell": {"a": 5.758}, "sites": [["V", "4a", 0, 0, 0], ["Cr", "4b", 0.5, 0.5, 0.5], ["Cr", "8c", 0.25, 0.25, 0.25]]}}, "values": {"formation_energy_eV_per_atom": 0.037, "energy_above_hull_meV_per_atom": 37, "cohesive_energy_eV_per_atom": 3.75, "band_gap_eV": 0.0, "states_at_fermi_level_per_eV_per_atom": 0.61, "unenhanced_sommerfeld_coefficient_mJ_per_K2_per_mol_of_atoms": 1.43, "density_g_per_cm3": 6.7, "volume_Å3_per_atom": 12.82, "magnetic_order": "ferrimagnetic", "kind_of_order_is_decided_in_this_method": true, "net_moment_μB_per_formula_unit": 0.49, "dimensions_of_bonding": 3, "is_polar": false, "nearest_neighbours_Å": {"Cr–Cr": 2.55, "V–Cr": 2.55}, "neighbours": {"V": "14 Cr (8 at 2.55 and 6 at 2.95 Å)", "Cr1": "8 Cr at 2.55 Å and 6 V at 2.95 Å", "Cr2": "4 V at 2.55 Å and 10 Cr (4 at 2.55 and 6 at 2.95 Å)"}, "lowest_mixture_of_other_formulas": [{"formula": "Cr", "share_of_atoms": 0.75}, {"formula": "V", "share_of_atoms": 0.25}], "energy_above_that_mixture_meV_per_atom": 37}, "run_times": {"relaxation_and_ground_state": ["The learned potential PET-OMat, first guess at the structure, which DFT may not use (4 atoms): 7 s on 4 vCPUs (Intel Xeon).", "r²SCAN single point, 13 runs (spin-polarised): from 15 s (4 atoms, 6×6×6 k-mesh) to 1.9 min (8 atoms, 512 k-points, light settings) on 4 vCPUs (Intel Xeon), summing to 13 min.", "r²SCAN relaxation, 5 runs (4 atoms): from 8 s (9×9×9 k-mesh, 4 steps) to 16 s (17×17×17 k-mesh, 5 steps) on 4 vCPUs (Intel Xeon), summing to 64 s.", "r²SCAN relaxation, 2 runs (4 atoms, 16×16×16 k-mesh, spin-polarised, 5 steps): 8 to 18 s each on 16 vCPUs (Intel Xeon).", "r²SCAN single point, 10 runs (4 atoms, light settings): from 5 s (1,024 k-points) to 12 s (1,024 k-points, spin-polarised) on 4 vCPUs (Intel Xeon), summing to 83 s.", "r²SCAN single point with band energies (4 atoms, 16×16×16 k-mesh, bands at 145 k-points, spin-polarised): 22 s on 4 vCPUs (Intel Xeon).", "Together these used 69 vCPU-minutes."]}}